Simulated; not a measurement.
{"formula": "BaYCuTe2Se", "space_group": "Cmcm", "property": "spin–orbit splittings at the band edges", "method": {"name": "r²SCAN with spin–orbit coupling", "program": "dft", "known_error": "In our tests on 11 semiconductors with no atom heavier than tellurium, r²SCAN's split-off energies were typically 5% under the measured ones (in Carrier and Wei, arXiv:cond-mat/0403409), while its gaps are usually too narrow, and its spin splittings have had only one test against measurement (Sakano et al., arXiv:1205.3005)."}, "notes": ["The bands, and so the gap, were made self-consistent with spin–orbit coupling, with no atom moved.", "The crystal has an inversion, which with time reversal keeps every level twofold, so no band's spins are split.", "Coordinates of k are in the reciprocal axes of the conventional cell.", "The remaining notes are on the crystal's structure and ground state.", "r²SCAN+rVV10 puts Cu's and Ag's filled d levels too high, so such a compound's gap is typically 0.6 to 1.1 eV too narrow, and can close.", "With spin–orbit coupling a gap in r²SCAN+rVV10 is usually too narrow, so it needn't be nearer the real one than the gap without."], "values": {"r²SCAN_gap_without_the_coupling_eV": 0.84, "r²SCAN_gap_with_the_coupling_eV": 0.7, "valence_top_at": "Γ", "conduction_bottom_at": "zone-boundary point k = (0, 1, 0)", "valence_spin_splitting_meV": 0, "valence_spin_splitting_coefficient_α_eV_Å": 0, "conduction_spin_splitting_meV": 0, "conduction_spin_splitting_coefficient_α_eV_Å": 0}, "structure": {"cell": {"a": 4.327, "b": 14.663, "c": 10.849}, "sites": [["Ba", "4c", 0, 0.2693, 0.25], ["Y", "4a", 0, 0, 0], ["Cu", "4c", 0, 0.5293, 0.25], ["Te", "8f", 0, 0.3595, 0.5609], ["Se", "4c", 0, 0.9383, 0.25]], "relaxed_in": "r²SCAN+rVV10", "starting_structure": "a calculated one from the Open Quantum Materials Database"}, "ground_state": {"method": "r²SCAN+rVV10", "program": "dft", "energy_above_hull_meV_per_atom": 0, "magnetic_order": "none"}, "notes_on_the_results": {"notes": ["Without the coupling, the valence edge at Γ has three levels within 151 meV. With it, the second pair of levels there lies 96 meV lower than the first, and the third 450 meV lower. The closest fit to one threefold level has a split-off energy of 388 meV. That doesn't count as a value, since without the coupling another level lies 411 meV lower, and the coupling here may be strong enough to mingle the two.", "Without the coupling, the conduction edge isn't a threefold level that lies clear of the other bands, so it gets no split-off energy."]}, "run_times": {"this_property": ["r²SCAN single point, 2 runs (12 atoms): 13 s (48 k-points) and 18 s (120 k-points) on 4 vCPUs (AMD EPYC).", "r²SCAN single point with band energies (12 atoms, 80 k-points, bands at 71 k-points): 13 s on 16 vCPUs (AMD EPYC).", "r²SCAN single point with band energies (12 atoms, 80 k-points, bands at 15 k-points): 19 s on 4 vCPUs (AMD EPYC).", "r²SCAN+SOC single point with band energies (12 atoms, 40 k-points, with a search for the band edges over many further k-points): 27 s on 16 vCPUs (AMD EPYC).", "Together these used 14 vCPU-minutes."]}}